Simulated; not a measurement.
{"series": "Loss of NHMe2 from MMe3(NHMe2) as a neutral molecule, in the gas", "what_changes": "the central atom, M", "about": "These values are gathered from the members' own records, and the series may have further members that aren't given here. A pair of members is compared in the methods that have both. The methods disagree on it if two put it in opposite orders, each by more than any stated margin, and it's otherwise too close to tell if one is within that margin. Signs are counted likewise. A percentage is null where the mean size is within the margin. Agreement between methods doesn't show that they're right.", "quantities": [{"quantity": "the reaction's enthalpy at 298 K, in kJ/mol", "methods_and_checks": ["Single points, in Gaussian bases, on PBE0-D3(BJ) structures, with shared vibrational and spin–orbit terms. CCSD(T) is in a triple-zeta basis, with MP2's correction to quadruple zeta. A member may never have been made. The check that follows covers only the members that are marked as within it. On 25 measured binding enthalpies of neutral ligands (mostly CO on transition metals, and amines and ethers on group 13), ωB97M-V is off by a mean of 13 kJ/mol (12%), and misses the marks that were set beforehand."], "members": [{"member": "BMe3(NHMe2)", "note": "It's within the check.", "ωB97M-V": 76.8, "PBE0-D3(BJ)": 77.8, "r²SCAN-D4": 74.2, "ωB97M(2)": 82.1, "CCSD(T)": 85.5}, {"member": "AlMe3(NHMe2)", "note": "It's within the check.", "ωB97M-V": 115.8, "PBE0-D3(BJ)": 114.8, "r²SCAN-D4": 117.0, "ωB97M(2)": 116.5, "CCSD(T)": 119.9}, {"member": "GaMe3(NHMe2)", "note": "It's within the check.", "ωB97M-V": 84.5, "PBE0-D3(BJ)": 81.9, "r²SCAN-D4": 86.0, "ωB97M(2)": 87.9, "CCSD(T)": 90.8}, {"member": "InMe3(NHMe2)", "note": "It's within the check.", "ωB97M-V": 78.3, "PBE0-D3(BJ)": 74.1, "r²SCAN-D4": 77.8, "ωB97M(2)": 80.4, "CCSD(T)": 81.9}], "agreement": {"margin": 4.0, "all methods": {"on_each_member's_sign": {"agree": 4, "disagree": 0}, "on_each_pair's_order": {"agree": 5, "disagree": 0, "too_close_to_tell": 1}}, "PBE0-D3(BJ) against ωB97M-V": {"on_each_member's_sign": {"agree": 4, "disagree": 0}, "on_each_pair's_order": {"agree": 5, "disagree": 0, "too_close_to_tell": 1}, "mean_difference": -1.7, "mean_absolute_difference_as_percent_of_the_mean_size": 2.5, "mean_absolute_difference_in_changes_between_members_as_percent_of_their_mean_size": 14.0}, "r²SCAN-D4 against ωB97M-V": {"on_each_member's_sign": {"agree": 4, "disagree": 0}, "on_each_pair's_order": {"agree": 5, "disagree": 0, "too_close_to_tell": 1}, "mean_difference": -0.1, "mean_absolute_difference_as_percent_of_the_mean_size": 1.6, "mean_absolute_difference_in_changes_between_members_as_percent_of_their_mean_size": 11.4}, "ωB97M(2) against ωB97M-V": {"on_each_member's_sign": {"agree": 4, "disagree": 0}, "on_each_pair's_order": {"agree": 5, "disagree": 0, "too_close_to_tell": 1}, "mean_difference": 2.88, "mean_absolute_difference_as_percent_of_the_mean_size": 3.2, "mean_absolute_difference_in_changes_between_members_as_percent_of_their_mean_size": 12.3}, "CCSD(T) against ωB97M-V": {"on_each_member's_sign": {"agree": 4, "disagree": 0}, "on_each_pair's_order": {"agree": 5, "disagree": 0, "too_close_to_tell": 1}, "mean_difference": 5.68, "mean_absolute_difference_as_percent_of_the_mean_size": 6.4, "mean_absolute_difference_in_changes_between_members_as_percent_of_their_mean_size": 14.2}}}, {"quantity": "the length of the bond that breaks, in Å", "methods_and_checks": ["Relaxed in PBE0-D3(BJ), in the DFT code. On 33 measured gas-phase bond lengths, PBE0-D3(BJ) is off by a mean of 0.009 Å (0.5%), and passes the marks that were set beforehand."], "members": [{"member": "BMe3(NHMe2)", "PBE0-D3(BJ)": 1.688}, {"member": "AlMe3(NHMe2)", "PBE0-D3(BJ)": 2.073}, {"member": "GaMe3(NHMe2)", "PBE0-D3(BJ)": 2.177}, {"member": "InMe3(NHMe2)", "PBE0-D3(BJ)": 2.414}]}]}